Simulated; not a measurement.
{"formula": "Cu9O2(PO4)4(OH)2", "space_group": "P-1", "property": "band gap and magnetic moments under pressure", "method": {"name": "r²SCAN, from cells of slightly less and more volume with the shape and atoms relaxed, at 0 K", "program": "dft", "known_error": "In our tests of r²SCAN on nine mostly stiff crystals without moments, the gap's dE/d ln V was on average 1.0 eV from the measured one and its dE/dP 7 meV per GPa, though a soft crystal's error per GPa can be many times that, and those tests say nothing of a magnet's slopes."}, "notes": ["The remaining notes are on the crystal's structure and ground state.", "r²SCAN can choose the wrong magnetic order, or give one to a crystal that really has none."], "caution": "Some of these results are doubtful; see the notes after them.", "values": {"gap_slope_with_pressure_meV_per_GPa": 6.1, "gap_slope_with_log_volume_eV": -0.61, "least_direct_gap_slope_with_log_volume_eV": -0.77, "log_moment_slope_with_log_volume": -0.02, "hydrostatic_bulk_modulus_GPa": 98.9}, "structure": {"cell": {"a": 5.91, "b": 8.181, "c": 8.83, "alpha": 113.6, "beta": 102.41, "gamma": 94.3}, "sites": [["Cu", "1a", 0, 0, 0], ["Cu", "2i", 0.0296, 0.3234, 0.3584], ["Cu", "2i", 0.1784, 0.3962, 0.0526], ["Cu", "2i", 0.3184, 0.2175, 0.6795], ["Cu", "2i", 0.4352, 0.1804, 0.2895], ["H", "2i", 0.1304, 0.0432, 0.3777], ["P", "2i", 0.1995, 0.7532, 0.4067], ["P", "2i", 0.3373, 0.7276, 0.9693], ["O", "2i", 0.0081, 0.8267, 0.3155], ["O", "2i", 0.0819, 0.5981, 0.437], ["O", "2i", 0.1527, 0.5672, 0.9456], ["O", "2i", 0.1648, 0.2422, 0.1665], ["O", "2i", 0.2221, 0.1687, 0.4335], ["O", "2i", 0.2733, 0.9089, 0.0763], ["O", "2i", 0.3314, 0.9059, 0.584], ["O", "2i", 0.3327, 0.7103, 0.7888], ["O", "2i", 0.3671, 0.6744, 0.296], ["O", "2i", 0.415, 0.284, 0.9364]], "relaxed_in": "r²SCAN", "starting_structure": "a measured one from the Crystallography Open Database"}, "ground_state": {"method": "r²SCAN", "program": "dft", "energy_above_hull_meV_per_atom": 0, "band_gap_eV": 1.17, "magnetic_order": "antiferromagnetic"}, "notes_on_the_results": {"notes": ["With 2% less and more volume (steps of 0.02 in ln V), and the shape and atoms relaxed, in the same magnetic order, the pressure changes by +2.12 and −1.84 GPa, which is a bulk modulus of 98.9 GPa. Each 1% of volume changes a by 0.15%, b by 0.34% and c by 0.32%, and the angles too.", "The r²SCAN gap changes by +11 meV when squeezed and by −13 meV when stretched, so dE/d ln V is −0.61 eV and dE/dP is 6.1 meV per GPa.", "The least direct gap changes by +14 meV when squeezed and by −16 meV when stretched, so its dE/d ln V is −0.77 eV and its dE/dP is 7.7 meV per GPa.", "The integral of the spin density's size, which is 0.24 μB per atom, changes by +0.03% when squeezed and by −0.07% when stretched, so d ln m/d ln V is −0.02.", "A slope of under 1 eV in the volume is within the method's error, so even its sign is unsure.", "The remaining notes are on the crystal's structure and ground state.", "Without a U, the gap in r²SCAN of a compound with moments on an open d shell can be several times too narrow."]}, "run_times": {"this_property": ["r²SCAN relaxation in a fixed cell, 9 runs (70 atoms, 64 k-points, spin-polarised): from 4.5 min (4 steps) to 7.8 min (6 steps) on 16 vCPUs (AMD EPYC), summing to 59 min.", "r²SCAN single point with band energies, 3 runs (70 atoms, 64 k-points, spin-polarised): from 2.2 min to 2.6 min (both of those: bands at 47 k-points) on 16 vCPUs (AMD EPYC), summing to 7.0 min.", "Together these used 18 vCPU-hours."]}}